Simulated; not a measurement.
{"series": "A free film of a compound in the phase tetragonal (P4₂/nmc) with (101) faces, 5 layers of cations thick, at +3% biaxial strain, bare", "what_changes": "the compound", "about": "These values are gathered from the members' own records, and the series may have further members that aren't given here. A pair of members is compared in the methods that have both. The methods disagree on it if two put it in opposite orders, each by more than any stated margin, and it's otherwise too close to tell if one is within that margin. Signs are counted likewise. A percentage is null where the mean size is within the margin. Agreement between methods doesn't show that they're right.", "quantities": [{"quantity": "the mean surface energy of its two faces, in J/m²", "methods_and_checks": ["Single points, in VASP unless another code is named, on r²SCAN+rVV10 structures that the learned potential PET-MAD searched, at 0 K with static nuclei. One-shot HSE06 is HSE06's energy and levels on r²SCAN+rVV10's orbitals, without self-consistency. r²SCAN+rVV10's bare surface energies, as means over Wulff shapes, against 17 measured on oxides, nearly all by calorimetry on powders: 28% off on average (our mark is 25%), and 7 are too large in size; the changes between them are 79% off (mark 50%), and 37 of 49 go the right way. This missed our marks. The measurements disagree too: monoclinic ZrO2 has 3.45 J/m² by its heat of solution (Radha et al., 2009), and 1.93 by that of adsorbing water (Drazin and Castro, 2015). r²SCAN+rVV10's shifts of the outer atoms, against 18 from diffraction on TiO2, Al2O3, MgO and ZnO: 64% off on average (our mark is 40%), and 12 are too large in size; 16 of 18 have the right sign. This missed our marks. A search with twice the effort, from another seed, found a lower form, by over 0.02 J/m², in 0 of 40 bare films that keep their phase. The largest gain was 0.00 J/m², or 0% of their mean surface energy. The records give the forms so found, but a film with no such start may have missed as much."], "members": [{"member": "HfO2", "note": "It keeps its phase only while its symmetry is held.", "r²SCAN+rVV10": 1.781, "r²SCAN": 1.545, "PBEsol": 1.461, "LDA": 1.697, "one-shot HSE06": 1.438}, {"member": "ZrO2", "note": "A film that we count as having left this phase is 0.02 J/m² lower in r²SCAN+rVV10.", "r²SCAN+rVV10": 1.566, "r²SCAN": 1.34, "PBEsol": 1.268, "LDA": 1.49, "one-shot HSE06": 1.234}, {"member": "Hf0.5Zr0.5O2", "note": "A film that we count as having left this phase is 0.07 J/m² lower in r²SCAN+rVV10.", "r²SCAN+rVV10": 1.62, "r²SCAN": 1.383, "PBEsol": 1.311, "LDA": 1.538, "one-shot HSE06": 1.268}], "agreement": {"margin": 0.02, "all methods": {"on_each_member's_sign": {"agree": 3, "disagree": 0}, "on_each_pair's_order": {"agree": 3, "disagree": 0}}, "r²SCAN against r²SCAN+rVV10": {"on_each_member's_sign": {"agree": 3, "disagree": 0}, "on_each_pair's_order": {"agree": 3, "disagree": 0}, "mean_difference": -0.233, "mean_absolute_difference_as_percent_of_the_mean_size": 14.1, "mean_absolute_difference_in_changes_between_members_as_percent_of_their_mean_size": 5.1}, "PBEsol against r²SCAN+rVV10": {"on_each_member's_sign": {"agree": 3, "disagree": 0}, "on_each_pair's_order": {"agree": 3, "disagree": 0}, "mean_difference": -0.309, "mean_absolute_difference_as_percent_of_the_mean_size": 18.7, "mean_absolute_difference_in_changes_between_members_as_percent_of_their_mean_size": 10.2}, "LDA against r²SCAN+rVV10": {"on_each_member's_sign": {"agree": 3, "disagree": 0}, "on_each_pair's_order": {"agree": 3, "disagree": 0}, "mean_difference": -0.0807, "mean_absolute_difference_as_percent_of_the_mean_size": 4.9, "mean_absolute_difference_in_changes_between_members_as_percent_of_their_mean_size": 3.7}, "one-shot HSE06 against r²SCAN+rVV10": {"on_each_member's_sign": {"agree": 3, "disagree": 0}, "on_each_pair's_order": {"agree": 3, "disagree": 0}, "mean_difference": -0.342, "mean_absolute_difference_as_percent_of_the_mean_size": 20.7, "mean_absolute_difference_in_changes_between_members_as_percent_of_their_mean_size": 9.3}}}, {"quantity": "the film's energy over the compound's usual crystal, in meV per cation", "methods_and_checks": ["Single points, in VASP unless another code is named, on r²SCAN+rVV10 structures that the learned potential PET-MAD searched, at 0 K with static nuclei. One-shot HSE06 is HSE06's energy and levels on r²SCAN+rVV10's orbitals, without self-consistency. r²SCAN+rVV10's bare surface energies, as means over Wulff shapes, against 17 measured on oxides, nearly all by calorimetry on powders: 28% off on average (our mark is 25%), and 7 are too large in size; the changes between them are 79% off (mark 50%), and 37 of 49 go the right way. This missed our marks. The measurements disagree too: monoclinic ZrO2 has 3.45 J/m² by its heat of solution (Radha et al., 2009), and 1.93 by that of adsorbing water (Drazin and Castro, 2015). r²SCAN+rVV10's shifts of the outer atoms, against 18 from diffraction on TiO2, Al2O3, MgO and ZnO: 64% off on average (our mark is 40%), and 12 are too large in size; 16 of 18 have the right sign. This missed our marks. A search with twice the effort, from another seed, found a lower form, by over 0.02 J/m², in 0 of 40 bare films that keep their phase. The largest gain was 0.00 J/m², or 0% of their mean surface energy. The records give the forms so found, but a film with no such start may have missed as much."], "members": [{"member": "HfO2", "note": "It keeps its phase only while its symmetry is held.", "r²SCAN+rVV10": 695.9, "r²SCAN": 635.5, "PBEsol": 605.8, "LDA": 683.7, "one-shot HSE06": 614.7}, {"member": "ZrO2", "note": "A film that we count as having left this phase is 0.02 J/m² lower in r²SCAN+rVV10.", "r²SCAN+rVV10": 572.4, "r²SCAN": 513.9, "PBEsol": 505.7, "LDA": 576.9, "one-shot HSE06": 508.2}, {"member": "Hf0.5Zr0.5O2", "note": "A film that we count as having left this phase is 0.07 J/m² lower in r²SCAN+rVV10.", "r²SCAN+rVV10": 618.8, "r²SCAN": 557.4, "PBEsol": 539.7, "LDA": 613.5, "one-shot HSE06": 540.7}], "agreement": {"margin": 3.0, "all methods": {"on_each_member's_sign": {"agree": 3, "disagree": 0}, "on_each_pair's_order": {"agree": 3, "disagree": 0}}, "r²SCAN against r²SCAN+rVV10": {"on_each_member's_sign": {"agree": 3, "disagree": 0}, "on_each_pair's_order": {"agree": 3, "disagree": 0}, "mean_difference": -60.1, "mean_absolute_difference_as_percent_of_the_mean_size": 9.6, "mean_absolute_difference_in_changes_between_members_as_percent_of_their_mean_size": 2.3}, "PBEsol against r²SCAN+rVV10": {"on_each_member's_sign": {"agree": 3, "disagree": 0}, "on_each_pair's_order": {"agree": 3, "disagree": 0}, "mean_difference": -78.6, "mean_absolute_difference_as_percent_of_the_mean_size": 12.5, "mean_absolute_difference_in_changes_between_members_as_percent_of_their_mean_size": 18.9}, "LDA against r²SCAN+rVV10": {"on_each_member's_sign": {"agree": 3, "disagree": 0}, "on_each_pair's_order": {"agree": 3, "disagree": 0}, "mean_difference": -4.33, "mean_absolute_difference_as_percent_of_the_mean_size": 1.2, "mean_absolute_difference_in_changes_between_members_as_percent_of_their_mean_size": 13.5}, "one-shot HSE06 against r²SCAN+rVV10": {"on_each_member's_sign": {"agree": 3, "disagree": 0}, "on_each_pair's_order": {"agree": 3, "disagree": 0}, "mean_difference": -74.5, "mean_absolute_difference_as_percent_of_the_mean_size": 11.8, "mean_absolute_difference_in_changes_between_members_as_percent_of_their_mean_size": 13.8}}}, {"quantity": "the film's gap, in eV", "methods_and_checks": ["Single points, in VASP unless another code is named, on r²SCAN+rVV10 structures that the learned potential PET-MAD searched, at 0 K with static nuclei. One-shot HSE06 is HSE06's energy and levels on r²SCAN+rVV10's orbitals, without self-consistency. The crystals' ionisation energies in HSE06, one-shot or self-consistent, against 9 from photoemission on oxides and GaN: 7% off on average (our mark is 10%), and 3 are too large in size; the changes between them are 71% off (mark 50%), and 24 of 27 go the right way. This missed our marks. A search with twice the effort, from another seed, found a lower form, by over 0.02 J/m², in 0 of 40 bare films that keep their phase. The largest gain was 0.00 J/m², or 0% of their mean surface energy. The records give the forms so found, but a film with no such start may have missed as much. One-shot gaps are wider than self-consistent ones by 10% in TiO2, 32% in CeO2, and within 5% of them in our other compounds that had both."], "members": [{"member": "HfO2", "note": "It keeps its phase only while its symmetry is held.", "r²SCAN+rVV10": 4.65, "one-shot HSE06": 5.93}, {"member": "ZrO2", "note": "A film that we count as having left this phase is 0.02 J/m² lower in r²SCAN+rVV10.", "r²SCAN+rVV10": 4.21, "one-shot HSE06": 5.41}, {"member": "Hf0.5Zr0.5O2", "note": "A film that we count as having left this phase is 0.07 J/m² lower in r²SCAN+rVV10.", "r²SCAN+rVV10": 4.21, "one-shot HSE06": 5.42}], "agreement": {"margin": 0.05, "one-shot HSE06 against r²SCAN+rVV10": {"on_each_member's_sign": {"agree": 3, "disagree": 0}, "on_each_pair's_order": {"agree": 2, "disagree": 0, "too_close_to_tell": 1}, "mean_difference": 1.23, "mean_absolute_difference_as_percent_of_the_mean_size": 28.2, "mean_absolute_difference_in_changes_between_members_as_percent_of_their_mean_size": 18.2}}}, {"quantity": "the crystal's ionisation energy through the film's faces, as their mean, in eV", "methods_and_checks": ["Single points, in VASP unless another code is named, on r²SCAN+rVV10 structures that the learned potential PET-MAD searched, at 0 K with static nuclei. One-shot HSE06 is HSE06's energy and levels on r²SCAN+rVV10's orbitals, without self-consistency. The crystals' ionisation energies in HSE06, one-shot or self-consistent, against 9 from photoemission on oxides and GaN: 7% off on average (our mark is 10%), and 3 are too large in size; the changes between them are 71% off (mark 50%), and 24 of 27 go the right way. This missed our marks. A search with twice the effort, from another seed, found a lower form, by over 0.02 J/m², in 0 of 40 bare films that keep their phase. The largest gain was 0.00 J/m², or 0% of their mean surface energy. The records give the forms so found, but a film with no such start may have missed as much. One-shot gaps are wider than self-consistent ones by 10% in TiO2, 32% in CeO2, and within 5% of them in our other compounds that had both."], "members": [{"member": "HfO2", "note": "It keeps its phase only while its symmetry is held.", "r²SCAN+rVV10": 7.45, "one-shot HSE06": 8.14}, {"member": "ZrO2", "note": "A film that we count as having left this phase is 0.02 J/m² lower in r²SCAN+rVV10.", "r²SCAN+rVV10": 7.33, "one-shot HSE06": 8.04}, {"member": "Hf0.5Zr0.5O2", "note": "A film that we count as having left this phase is 0.07 J/m² lower in r²SCAN+rVV10.", "r²SCAN+rVV10": 7.42, "one-shot HSE06": 8.12}], "agreement": {"margin": 0.05, "one-shot HSE06 against r²SCAN+rVV10": {"on_each_member's_sign": {"agree": 3, "disagree": 0}, "on_each_pair's_order": {"agree": 2, "disagree": 0, "too_close_to_tell": 1}, "mean_difference": 0.7, "mean_absolute_difference_as_percent_of_the_mean_size": 9.5, "mean_absolute_difference_in_changes_between_members_as_percent_of_their_mean_size": 16.7}}}, {"quantity": "the mean surface stress, in N/m", "methods_and_checks": ["Single points, in VASP unless another code is named, on r²SCAN+rVV10 structures that the learned potential PET-MAD searched, at 0 K with static nuclei. One-shot HSE06 is HSE06's energy and levels on r²SCAN+rVV10's orbitals, without self-consistency. It hasn't been checked against measurements. A search with twice the effort, from another seed, found a lower form, by over 0.02 J/m², in 0 of 40 bare films that keep their phase. The largest gain was 0.00 J/m², or 0% of their mean surface energy. The records give the forms so found, but a film with no such start may have missed as much."], "members": [{"member": "HfO2", "note": "It keeps its phase only while its symmetry is held.", "r²SCAN+rVV10": 5.29}, {"member": "ZrO2", "note": "A film that we count as having left this phase is 0.02 J/m² lower in r²SCAN+rVV10.", "r²SCAN+rVV10": 2.19}, {"member": "Hf0.5Zr0.5O2", "note": "A film that we count as having left this phase is 0.07 J/m² lower in r²SCAN+rVV10.", "r²SCAN+rVV10": 2.34}]}]}